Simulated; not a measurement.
{"formula": "Am2ReO5", "space_group": "I4/m", "property": "relaxed structure and formation energy", "method": {"name": "r²SCAN", "program": "dft", "known_error": "On compounds of Pa to Cm in our tests, with or without rVV10, it missed over 50 measured formation enthalpies by 0.07 to 0.08 eV per atom and 147 volumes by 2.2% on average."}, "notes": ["DFT took every step of the relaxation. No distortion of lower symmetry was looked for, except any that an order of spins or orbitals brings, so the crystal may be unstable against one.", "The values with spin–orbit coupling rest on a further run, with no atom moved and the spins started along c. All the others leave it out. With Pa to Cm we haven't tested the coupling's effect on the formation energy against measurement, and it can differ much between functionals and between programs.", "The hull is built from a list of measured and predicted phases of these elements, in the same method. Most of those were relaxed by a learned potential and then loosely by DFT, which in a few left the potential's cell as it was.", "In our tests the cohesive energies of 22 transition metals missed by 0.4 eV per atom on average, and a compound carries its elements' errors in proportion.", "In our tests the cohesive energies of Th to Cm missed by up to 1 eV per atom.", "The density takes Am's mass number as 243.", "A label such as O1 counts that element's sites, in the structure's order.", "Nearly all the compounds of Am from which the hull is built are copies of like elements' compounds, so a missing competing phase is likelier than usual.", "A partly filled 5f shell has several states in r²SCAN, and a calculation can end in one that is up to 0.1 eV per atom above the lowest, with another gap and another ranking of the magnetic orders. In our tests against measurement, r²SCAN bound trivalent americium too weakly, by about 0.8 eV for each Am atom, and tetravalent by 0.4. So it can make americium divalent where it really isn't.", "The moments on americium are the spins alone, without the orbital moment. In trivalent americium, the usual kind, the orbital moment cancels the spin, so americium may really have no moment.", "Americium has no stable isotope, so this crystal is radioactive.", "Its two gaps alone don't show whether spin–orbit coupling has inverted the bands.", "With spin–orbit coupling a gap in r²SCAN is usually too narrow, unless the bands are inverted, so it needn't be nearer the real one than the gap without.", "r²SCAN can choose the wrong magnetic order, or give one to a crystal that really has none."], "structure": {"cell": {"a": 8.751, "c": 5.822}, "sites": [["Am", "8h", 0.1029, 0.3158, 0], ["Re", "4e", 0, 0, 0.3086], ["O", "4d", 0, 0.5, 0.25], ["O", "16i", 0.0989, 0.8086, 0.2417]], "relaxed_in": "r²SCAN", "before_relaxation": {"source": "a guess, made by putting other elements into another crystal's structure, with its cell estimated from like compounds, by learned potentials and a fit to DFT's volumes", "space_group": "I4/m", "cell": {"a": 8.678, "c": 5.858}, "sites": [["Am", "8h", 0.105, 0.3212, 0], ["Re", "4e", 0, 0, 0.3072], ["O", "4d", 0, 0.5, 0.25], ["O", "16i", 0.0974, 0.8069, 0.2421]]}}, "values": {"formation_energy_eV_per_atom": -2.739, "energy_above_hull_meV_per_atom": 0, "cohesive_energy_eV_per_atom": 6.03, "band_gap_eV": 0.65, "gap_is_direct": false, "least_direct_gap_eV": 0.73, "density_g_per_cm3": 11.21, "volume_Å3_per_atom": 13.93, "magnetic_order": "antiferromagnetic", "kind_of_order_is_decided_in_this_method": true, "net_moment_μB_per_formula_unit": 0.0, "formation_energy_with_spin_orbit_eV_per_atom": -2.764, "band_gap_with_spin_orbit_eV": 0.31, "dimensions_of_bonding": 3, "is_polar": false, "nearest_neighbours_Å": {"Re–O": 1.93, "Am–O": 2.35}, "neighbours": {"Am": "8 O at 2.35 to 2.51 Å [AmO₈ cube]", "Re": "4 O at 1.93 Å and 1 Re at 2.23 Å [ReO₄, all to one side, with angles of 88 and 157°]", "O1": "4 Am at 2.35 Å", "O2": "1 Re at 1.93 Å and 3 Am (1 at 2.46, 1 at 2.49 and 1 at 2.51 Å)"}, "shortest_distances_of_other_pairs_Å": {"Am–Re": 3.42, "Am–Am": 3.69}, "lowest_mixture_of_other_formulas": [{"formula": "Am4Re2O11", "space_group": "P4_2/n", "share_of_atoms": 0.806, "formation_energy_eV_per_atom": -2.684, "structure_is_by_analogy": true}, {"formula": "Am7O12", "space_group": "R-3", "share_of_atoms": 0.164, "formation_energy_eV_per_atom": -3.207, "structure_is_by_analogy": true}, {"formula": "Re", "share_of_atoms": 0.03}], "energy_above_that_mixture_meV_per_atom": -51}, "notes_on_the_results": {"notes": ["Through its 8 O, Am shares edges with 9 Am and 2 Re, and corners with 2 Re. Through its 4 O, Re shares edges with 4 Am, and corners with 4 Am.", "The formation energy is relative to distorted double hcp Am (antiferromagnetic in r²SCAN, unlike the real metal), hcp Re and O₂ molecules.", "Another structure of this formula, one built by analogy with a form of Sm₂ReO₅, in space group P4/n, lies 42 meV per atom above the crystal.", "The relaxed crystal is itself among the listed phases, one built by analogy with a form of La₂ReO₅.", "The band gap is indirect, from a point near k = (0, 0, 0.35) to a point near k = (0.5, 0.5, 0.5). The least direct gap lies at a point near k = (0.43, 0.43, 0.5). r²SCAN puts the filled 5f levels of americium too high and the empty ones too low, so the real gap may be much wider than r²SCAN's, as it was by 1.5 to 2 eV in our tests of three dioxides. Here k is in the reciprocal axes of the conventional cell."]}, "run_times": {"relaxation_and_ground_state": ["r²SCAN single point, 8 runs (spin-polarised): from 28 s (16 atoms, 45 k-points) to 61 s (16 atoms, 48 k-points, light settings) on 4 vCPUs (Intel Xeon), summing to 5.7 min.", "r²SCAN single point, 7 runs (spin-polarised): from 18 s (32 atoms, 24 k-points, light settings) to 80 s (16 atoms, 180 k-points) on 16 vCPUs (Intel Xeon), summing to 4.6 min.", "r²SCAN relaxation, 2 runs (16 atoms, 96 k-points, spin-polarised): 99 s (9 steps) and 3.5 min (6 steps) on 16 vCPUs (Intel Xeon).", "r²SCAN single point with band energies, 3 runs (16 atoms, spin-polarised): from 31 s (48 k-points, bands at 15 k-points) to 2.5 min (180 k-points, bands at 175 k-points) on 16 vCPUs (Intel Xeon), summing to 4.9 min.", "r²SCAN+SOC single point with band energies, 2 runs (16 atoms, 48 k-points): 4.2 min (bands at 15 k-points) and 18 min (with a search for the band edges over many further k-points) on 16 vCPUs (Intel Xeon).", "Together these used 10 vCPU-hours."]}}